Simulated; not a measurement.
{"formula": "FePd6Zn2", "space_group": "P4_2/mnm", "property": "electric field gradients and quadrupole couplings", "method": {"name": "r²SCAN", "program": "our DFT code", "known_error": "In our tests on 74 crystals, none a known magnet or with a U, 83 quadrupole couplings lay typically 10% from the measured ones, but small ones can be far off, and in four salts with nearly degenerate d orbitals Fe's Mössbauer splittings were mostly 1.6 to 3 times too large."}, "notes": ["The gradients are for atoms at rest. Vzz is the tensor's principal value of largest size. A coupling is the size of eQVzz/h, for the isotope's tabulated quadrupole moment Q (Stone, IAEA, INDC(NDS)-0833, 2021). A site's number counts its element's sites in the structure's order.", "The gradients are those of the magnetic state, whose order, uneven filling of the orbitals or slight distortion can give a site a gradient or an asymmetry that the structure's symmetry forbids. Where it makes a site's atoms differ, the largest is given. An NQR line leaves out the hyperfine field of that order, which would split it.", "The remaining notes are on the crystal's structure and ground state.", "r²SCAN puts the magnetic metals Cr, Fe and Co too low in energy beside many of their compounds, so one that has been made can seem unstable, most of all where that element is among its competing phases.", "r²SCAN can give a metal moments that are too large, or that the real one lacks, and can choose the wrong order."], "caution": "Some of these results are doubtful; see the notes after them.", "values": {"sites": {"Fe": {"Vzz_1e21_V_per_m2": 1.7, "asymmetry": 0.65}, "Pd1": {"Vzz_1e21_V_per_m2": -3.33, "asymmetry": 0.53, "isotope": "105Pd", "quadrupole_coupling_size_MHz": 53.1, "highest_NQR_line_MHz": 15.2}, "Pd2": {"Vzz_1e21_V_per_m2": 3.5, "asymmetry": 0.02, "isotope": "105Pd", "quadrupole_coupling_size_MHz": 55.9, "highest_NQR_line_MHz": 16.8}, "Zn": {"Vzz_1e21_V_per_m2": -1.0, "asymmetry": 0.26, "Vzz_axis": "at right angles to c", "isotope": "67Zn", "quadrupole_coupling_size_MHz": 2.94, "highest_NQR_line_MHz": 0.869}}}, "structure": {"cell": {"a": 7.957, "c": 4.068}, "sites": [["Fe", "2a", 0, 0, 0], ["Pd", "4f", 0.366, 0.366, 0], ["Pd", "8i", 0.0217, 0.3233, 0], ["Zn", "4g", 0.3063, 0.6937, 0]], "relaxed_in": "r²SCAN", "starting_structure": "a calculated one from the Alexandria database"}, "ground_state": {"method": "r²SCAN", "program": "our DFT code", "energy_above_hull_meV_per_atom": 6, "magnetic_order": "ferromagnetic", "kind_of_order_is_decided_in_this_method": false}, "notes_on_the_results": {"notes": ["The gradient at Pd1 and Pd2 is what is left of large parts that cancel. In our repeats of gradients over 0.3 × 10²¹ V/m² that passed our other checks, our DFT code's and VASP's sizes differed by over a quarter at 3 of 36 sites of Pd and 12 of 55 of Pt.", "At Fe, Pd1 and Pd2, a coarser mesh of k-points may change the gradient by up to a quarter, or by 0.04 × 10²¹ V/m² where it is small.", "The remaining notes are on the crystal's structure and ground state.", "The magnetic order is undecided, since the lowest states are too close to rank with confidence."]}, "run_times": {"this_property": ["Our DFT code, r²SCAN single point with electric field gradients, 2 runs (18 atoms, spin-polarised): 47 s (350 k-points) and 87 s (704 k-points) on 16 vCPUs (AMD EPYC)."]}}